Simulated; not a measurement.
{"formula": "BaSrMgAsP", "space_group": "Cmc2_1", "property": "refractive index and optical absorption", "method": {"name": "r²SCAN+rVV10 by independent particles, moved to HSE06's gap, without excitons, local fields, phonons or spin–orbit coupling", "program": "dft", "known_error": "In our tests on 54 crystals with direct gaps over 1.2 eV, it missed the refractive index measured below the gap by 3% on average, while Abbe numbers were about a quarter too high, and absorption near the edge was often only half the measured."}, "notes": ["The onsets share the error of HSE06's gap. In our tests on 150 semiconductors to which it gave 1 to 4 eV, HSE06 missed the measured gap by 0.3 eV on average, and was up to about 1 eV too narrow in ionic ones.", "The remaining notes are on the crystal's structure and ground state.", "The gap in r²SCAN+rVV10 is typically 20 to 30% too narrow, by our tests."], "caution": "Some of these results are doubtful; see the notes after them.", "values": {"refractive_index_at_long_wavelengths": 2.78, "electronic_permittivity": 7.71, "refractive_index_at_589_nm": 3.39, "refractive_index_at_589_nm_by_polarisation": {"along a": 3.4, "along b": 3.34, "along c": 3.43}, "birefringence_at_long_wavelengths": 0.056, "birefringence_at_589_nm": 0.081, "abbe_number": null, "onset_of_direct_absorption_at_1_per_μm_eV": 2.02, "onset_above_band_gap_eV": 0.17, "onset_of_direct_absorption_at_10_per_μm_eV": 2.47, "direct_absorption_at_589_nm_per_μm": 2.3, "efficiency_of_an_ideal_solar_cell_0.5_μm_thick_by_direct_absorption_percent": 20.0}, "structure": {"cell": {"a": 4.418, "b": 16.232, "c": 8.15}, "sites": [["Ba", "4a", 0, 0.0512, 0], ["Sr", "4a", 0, 0.1989, 0.3358], ["Mg", "4a", 0, 0.4055, 0.1371], ["As", "4a", 0, 0.1793, 0.705], ["P", "4a", 0, 0.446, 0.8109]], "relaxed_in": "r²SCAN+rVV10", "starting_structure": "a calculated one from the Open Quantum Materials Database"}, "ground_state": {"method": "r²SCAN+rVV10", "program": "dft", "energy_above_hull_meV_per_atom": 57, "magnetic_order": "none"}, "notes_on_the_results": {"notes": ["Every transition is moved up by 0.26 eV, which makes the least direct gap 1.97 eV, as in HSE06. The band gap in HSE06 is 1.85 eV, and without phonons nothing is absorbed between the two.", "The transition across r²SCAN+rVV10's least direct gap, at Γ, is weak: its Kane energy 2|p|²/m is 0.74 eV, as a mean over polarisations (2.2 along a, 0.00 along b and 0.00 along c). The first transition at that point whose mean Kane energy is 1 eV or more lies 0.06 eV higher.", "Some polarisation reaches 1 per μm at 1.98 eV, and at 2.16 eV all of them do, a spread of 0.18 eV. By axis, it is first reached at 1.98 eV along a, 2.05 eV along b and 2.16 eV along c.", "Up to 9 eV, the mean ε₂, smoothed by 0.1 eV, has a peak of 11 at 4.6 eV.", "Light of 589 nm lies above the direct gap, so the index there is the real part of a complex one, which we haven't tested and which can change fast with the wavelength. The mean index rises by 0.6365 from 656 to 486 nm, for an Abbe number of 3.8, which doesn't count, since the crystal absorbs at or near those wavelengths.", "Sunlight (AM1.5G) offers 18.4 mA/cm² above the band gap of 1.85 eV, of which a film 500 nm thick on a mirror, with no reflection at its front, absorbs 14.1 by direct transitions. With only the radiative loss of a perfect absorber with that gap, a film's efficiency would be 20.0%."]}, "run_times": {"this_property": ["HSE06 single point with band energies (10 atoms, 48 k-points, bands at 1 k-point): 22 s on 16 vCPUs (AMD EPYC).", "r²SCAN+rVV10 single point with independent-particle optics (10 atoms, 60 k-points, 30-point k-mesh for the optics, 122 bands, k·p interpolation between the k-points): 53 s on 4 vCPUs (AMD EPYC).", "r²SCAN+rVV10 single point with independent-particle optics (10 atoms, 60 k-points, 1 k-point for the optics, 40 empty bands): 36 s on 4 vCPUs (AMD EPYC).", "Together these used 12 vCPU-minutes."]}}